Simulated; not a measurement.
{"formula": "Ba6S5", "space_group": "C2/m", "property": "Bader charges", "method": {"name": "r²SCAN+rVV10, with Bader's analysis of the density", "program": "our DFT code", "known_error": "In our tests on over 100 crystals, our DFT code's and VASP's mean charges of an element differed by 0.01 e in the median, and by about 0.3 e at most, in perchlorates, where our DFT code's match a calculation with all the electrons."}, "notes": ["A Bader charge is not an oxidation state: in a salt it's usually smaller, and in an alloy it also counts how the atoms share the space.", "Our own script averages the atoms' charges, and gives any maximum of the density on a bond between two like atoms of a non-metal or metalloid to those atoms.", "Electrons between the atoms, as in an electride, count as an atom's unless the density has a maximum there."], "caution": "The crystal's structure or ground state is in some doubt; see the notes after the results.", "structure": {"cell": {"a": 7.805, "b": 13.518, "c": 7.802, "beta": 109.51}, "sites": [["Ba", "4i", 0.2431, 0, 0.756], ["Ba", "8j", 0.244, 0.1712, 0.2459], ["S", "2a", 0, 0, 0], ["S", "4g", 0, 0.334, 0], ["S", "4h", 0, 0.1666, 0.5]], "relaxed_in": "r²SCAN+rVV10", "starting_structure": "a calculated one from the Alexandria database"}, "values": {"mean_charges_e": {"Ba": 1.33, "S": -1.51}, "mean_basin_volumes_Å3": {"Ba": 31.3, "S": 37.3}, "electrons_outside_the_atoms_per_formula_unit": 0.42}, "ground_state": {"method": "r²SCAN+rVV10", "program": "our DFT code", "energy_above_hull_meV_per_atom": 29, "magnetic_order": "ferromagnetic", "kind_of_order_is_decided_in_this_method": false}, "notes_on_the_results": {"notes": ["The density has maxima away from the nuclei, whose 0.42 electrons per formula unit belong to no atom.", "The basins leave out 4% of the cell, where the density is under 0.001 electrons per bohr³ or belongs to no atom.", "The remaining notes are on the crystal's structure and ground state.", "The magnetic order is undecided, since a rougher run with opposed spins, which are slight within the atomic spheres, ended near or below parallel spins and wasn't followed up. DFT often gives a metal weak moments that the real one lacks, so this one's may not be real."]}, "run_times": {"this_property": ["Our DFT code, r²SCAN+rVV10 single point with Bader charges (11 atoms, 294 k-points, spin-polarised): 75 s on 16 vCPUs (AMD EPYC)."]}}